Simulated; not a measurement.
{"formula": "Ba2MnPoO6", "space_group": "Fm-3m", "property": "refractive index and optical absorption", "method": {"name": "r²SCAN+U by independent particles, moved to HSE06's gap, without excitons, local fields, phonons or spin–orbit coupling", "program": "dft", "known_error": "In our test on PbTe, whose gap spin–orbit coupling nearly closes, this method falsely made it a solar cell of 28% efficiency."}, "notes": ["Spin–orbit coupling, which is left out, may change the gap and this spectrum.", "The onsets share the error of HSE06's gap. In our tests on 44 magnetic insulators of 3d metals, HSE06 missed the measured gap, mostly an edge of absorption, by 0.7 eV on average, and was usually too wide.", "The remaining notes are on the crystal's structure and ground state.", "Nearly all the compounds of Po from which the hull is built are copies of like elements' compounds, so a missing competing phase is likelier than usual.", "A non-collinear magnetic order, of which none was calculated, may be lower.", "The ground state's two gaps alone don't show whether spin–orbit coupling has inverted the bands.", "Without spin–orbit coupling, the gap in r²SCAN+U of a compound of Pb, Bi or Po can be far wider than the real one, as it is in PbTe and Bi₂Te₃.", "With spin–orbit coupling a gap in r²SCAN+U is usually too narrow, unless the bands are inverted, so it needn't be nearer the real one than the gap without.", "r²SCAN+U can choose the wrong magnetic order, or give one to a crystal that really has none."], "caution": "Some of these results are doubtful; see the notes after them.", "values": {"refractive_index_at_long_wavelengths": 3.25, "electronic_permittivity": 10.5, "refractive_index_at_589_nm": 2.66, "abbe_number": null, "onset_of_direct_absorption_at_1_per_μm_eV": 1.08, "onset_above_band_gap_eV": 0.0, "onset_of_direct_absorption_at_10_per_μm_eV": 1.24, "direct_absorption_at_589_nm_per_μm": 36, "efficiency_of_an_ideal_solar_cell_0.5_μm_thick_by_direct_absorption_percent": 32.2}, "structure": {"cell": {"a": 8.278}, "sites": [["Ba", "8c", 0.25, 0.25, 0.25], ["Mn", "4a", 0, 0, 0], ["Po", "4b", 0.5, 0.5, 0.5], ["O", "24e", 0.2351, 0, 0]], "relaxed_in": "r²SCAN+U (U = 1.7 eV on Mn)", "starting_structure": "a guess, made by putting other elements into another crystal's structure, with its cell estimated from like compounds, by learned potentials and a fit to DFT's volumes"}, "ground_state": {"method": "r²SCAN+U", "program": "dft", "energy_above_hull_meV_per_atom": 26, "magnetic_order": "antiferromagnetic"}, "notes_on_the_results": {"notes": ["Spin–orbit coupling takes much of r²SCAN+U's gap, so this spectrum, which lacks it, may be far from the real one.", "Every transition is moved up by 0.45 eV, which makes the least direct gap 1.08 eV, as in HSE06. That is also its band gap.", "The transition across r²SCAN+U's least direct gap is allowed: its Kane energy 2|p|²/m is 4.46 eV, as a mean over polarisations. That is summed over the 2 transitions within about 0.03 eV of the lowest. Another strong transition lies only 0.06 eV higher, and isn't counted.", "The polarisations' onsets lie close together: their spread, from where one reaches 1 per μm to where all do, is 0.05 eV.", "Up to 8 eV, the mean ε₂, smoothed by 0.1 eV, has peaks of 12 at 1.6 eV, 5.5 at 4.9 eV and 3.8 at 6.7 eV.", "Light of 589 nm lies above the direct gap, so the index there is the real part of a complex one, which we haven't tested and which can change fast with the wavelength. The mean index doesn't rise from 656 nm to 486, where it is 2.94 and 2.20, so it has no Abbe number.", "Sunlight (AM1.5G) offers 44.6 mA/cm² above the band gap of 1.08 eV, of which a film 500 nm thick on a mirror, with no reflection at its front, absorbs 44.4. With only the radiative loss of a perfect absorber with that gap, a film's efficiency would be 32.2%.", "In a magnet one shift for all transitions is crude, and those within an ion's own shell, which colour many such crystals, are missing. Its magnetic order, with its orbitals, has less symmetry than the given structure, and so adds to any difference between polarisations. Domains, or warmth, would average that part out. With Po, spin–orbit coupling could lower the edge by anything from almost nothing to about 1.2 eV, and no value from this spectrum is corrected for that.", "The order of its spins splits polarisations that the given structure makes alike, so the spread of the onsets is unsure, and the birefringence may owe something to that order.", "The remaining notes are on the crystal's structure and ground state.", "In rougher runs, whose k-points may differ, another magnetic order lies only 0.6 meV per Mn below the one that is given, and has a gap in r²SCAN+U that is about 0.5 eV wider."]}, "run_times": {"this_property": ["HSE06 single point with band energies (20 atoms, 32 k-points, bands at 1 k-point, spin-polarised): 40 s on 16 vCPUs (AMD EPYC).", "PBEsol+U single point (20 atoms, 8 k-points, spin-polarised): 18 s on 4 vCPUs (Intel Xeon).", "HSE06 single point (20 atoms, 32 k-points, spin-polarised): 29 s on 16 vCPUs (AMD EPYC).", "r²SCAN+U single point with independent-particle optics, 2 runs (20 atoms, 256 k-points, spin-polarised): 71 s (1 k-point for the optics, 56 empty bands) and 9.6 min (91 empty bands, k·p interpolation between the k-points) on 16 vCPUs.", "Together these used 3.2 vCPU-hours."]}}